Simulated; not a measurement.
{"material": "amorphous SiO₂/largely crystalline HfO₂ with an oxide layer of 50% Mg and 50% Rb", "family": "dipole layers between amorphous silica and largely crystalline hafnia", "design": {"dopant": "Rb", "codopant": "Mg", "share": 50}, "added_cations_1e14_per_cm2": {"Mg": 3.63, "Rb": 3.63}, "method": "Learned potentials made this structure. NEP89 quenched the two films, and PET-MAD relaxed them, and then, with every mass set to 25 u, melted the middle of the stack at 5000 K, held it at 3200 K for 4.5 ps, cooled it to 1400 K in 9 ps and then to 100 K, and relaxed it. r²SCAN at 500 eV (PAW, Γ point, dipole correction) then relaxed it for up to 12 steps, towards 0.12 eV/Å. Atoms tagged 0 stayed where the potentials put them, and those tagged 2 moved as one body. The undoped stacks' and crystalline oxides' values were calculated beforehand in the DFT code, with the same PAW files. A threshold shift is the vacuum step of a blank, which is the same stack with a layer of HfO₂, less this stack's.", "check_against_measurements": "This method missed its check: for six elements, differences between mean shifts were 0.32 V off, where 0.25 was allowed and predicting no change gives 0.44. That supports a large change's direction, and not its size. The other quantities are unchecked. No measured shift was compared for Rb.", "limits": "There is no silicon channel, gate metal or fixed charge, and the layer was put at the interface by hand. The potentials have no explicit long-range electrostatics. PET-MAD's energies favour large dipoles more than r²SCAN's do, so it probably exaggerates differences between layers. The slab's free faces can set its gap. The melt's height is fixed by an assumed volume for each oxide, which the added thickness mostly repeats.", "note": "This is one small glass. Its step scatters from glass to glass by 0.6 to 1.2 V, depending on the layer, so only the mean of many is a prediction. A state's shares are as the DFT code divides it among the atoms, and another division would give other shares.", "zero_of_the_shifts": "The blank only adds HfO₂ to HfO₂, which should shift nothing, yet its vacuum step lies 0.26 ± 0.05 V from that of the stack with no layer, for an unknown cause. So the zero of these shifts is unsure by about that much, and those from the blank were mostly more negative than the measured ones.", "threshold_shift_of_all_cells_V": {"mean": -1.329, "standard_error": 0.092, "cells": 126, "mean_from_the_stack_with_no_layer": -1.071}, "r2SCAN": {"vacuum_step_hafnia_less_silica_eV": 0.601, "slab_gap_eV": 2.896, "highest_filled_state_shares": {"Si": 0.01, "O": 0.92, "Hf": 0.04, "Mg": 0.02, "Rb": 0.02}, "lowest_empty_state_shares": {"Si": 0.32, "O": 0.67, "Hf": 0.0, "Mg": 0.0, "Rb": 0.01}, "threshold_shift_V": -2.454, "largest_force_left_eV_per_angstrom": 0.319, "dopants": {"Mg": {"effective_coordination_number": 4.31, "oxygen_bond_angstrom": 2.016, "share_of_its_oxygens_on_Si": 0.5, "share_of_its_oxygens_on_Hf": 0.78}, "Rb": {"effective_coordination_number": 6.22, "oxygen_bond_angstrom": 2.941, "share_of_its_oxygens_on_Si": 0.62, "share_of_its_oxygens_on_Hf": 0.62}}, "Si_O_Si_bridges": 39, "oxygens_on_one_Si": 16, "O_O_bonds": 0}, "structure_from_the_learned_potentials": {"cell_angstrom": [10.5, 10.5, 29.0], "elements": "Si Si Si O O O O O Si O O O O O O O O O Si O Si O O O Si O O O O O Si O Si O O Si Si O Si Si Si O O O Si O O O Si O O Si O Si Si O O O O O O O O Si O O O Si Si O Si Si Hf O O Hf Hf O Hf O O O O O O Hf O Hf O Hf Hf O O Hf Hf O O O O Hf O O Hf O O O O Hf Hf Hf O Hf O O O O O Hf O O O O O Hf O Hf Hf O Hf O O O Hf O Hf O O O O O Hf O O O Mg Mg O Rb O Rb O Mg O O Rb O Mg Rb", "tags": "10100011001001011011010010101011010110001111011001101101000110010101100012212221222112122222121212221112112111221111212111212122111122222121112111111111111111", "positions_angstrom": [[4.399, 6.987, 11.322], [5.356, 6.507, 5.994], [5.677, 1.333, 9.218], [4.18, 5.397, 5.834], [1.628, 4.806, 5.762], [1.114, 8.47, 7.928], [4.968, 1.707, 10.631], [7.85, 2.948, 17.753], [8.049, 5.33, 6.206], [6.78, 2.412, 8.659], [3.005, 10.443, 14.81], [6.089, 2.103, 6.142], [2.906, 4.525, 8.058], [4.442, 1.291, 13.174], [0.042, 10.028, 6.13], [1.162, 5.856, 14.511], [5.4, 6.872, 12.509], [6.75, 5.894, 5.401], [2.882, 5.6, 9.304], [7.614, 8.659, 11.353], [1.043, 8.726, 6.336], [5.35, 7.955, 10.041], [2.514, 9.02, 5.777], [9.442, 9.755, 8.462], [0.127, 1.865, 9.572], [4.476, 9.098, 7.681], [5.35, 9.867, 11.779], [7.927, 3.803, 6.715], [9.37, 6.216, 15.804], [8.487, 1.21, 6.912], [0.322, 4.558, 10.554], [9.693, 1.214, 10.576], [0.017, 8.71, 9.086], [4.72, 2.008, 15.524], [3.513, 2.834, 6.121], [4.476, 0.651, 14.725], [8.027, 7.147, 15.788], [0.571, 7.324, 5.676], [4.574, 1.642, 6.494], [4.758, 7.742, 8.514], [4.36, 0.648, 11.719], [0.191, 4.324, 12.101], [6.392, 10.361, 9.448], [2.902, 0.092, 11.255], [0.358, 5.767, 6.115], [0.924, 3.203, 9.81], [0.874, 9.131, 10.411], [5.62, 6.753, 7.577], [9.351, 6.058, 8.641], [1.481, 5.63, 10.099], [9.384, 4.917, 9.804], [4.083, 9.208, 6.1], [4.028, 5.597, 10.529], [1.528, 9.766, 14.596], [9.804, 0.37, 7.334], [9.623, 7.428, 9.425], [4.896, 7.964, 5.375], [0.142, 5.61, 7.736], [4.504, 1.344, 8.098], [6.793, 6.09, 15.811], [1.267, 7.567, 18.423], [0.369, 1.413, 8.038], [4.37, 0.25, 5.676], [2.865, 7.379, 18.786], [9.456, 5.36, 5.38], [3.085, 7.936, 11.493], [3.315, 7.041, 8.681], [2.046, 9.21, 11.535], [6.366, 9.275, 10.67], [8.207, 6.273, 7.527], [3.06, 4.377, 6.434], [7.349, 2.369, 7.123], [6.465, 9.55, 16.933], [9.818, 5.248, 23.568], [6.321, 8.055, 23.624], [8.074, 7.504, 19.243], [1.071, 9.206, 23.193], [9.82, 10.498, 23.57], [8.068, 3.955, 23.198], [6.933, 9.295, 19.166], [1.07, 7.736, 21.802], [1.068, 5.211, 21.61], [2.818, 5.248, 23.564], [5.603, 4.06, 19.015], [3.728, 6.341, 17.912], [2.82, 1.372, 22.094], [0.397, 0.439, 14.829], [8.072, 9.205, 23.197], [6.316, 2.805, 23.625], [6.319, 1.369, 22.099], [1.069, 3.956, 23.192], [8.067, 2.484, 21.811], [2.606, 0.929, 19.975], [2.82, 6.622, 22.094], [7.643, 3.726, 19.523], [4.578, 10.461, 21.612], [5.344, 0.509, 17.845], [2.82, 8.058, 23.62], [4.575, 5.212, 21.612], [4.57, 3.955, 23.195], [5.488, 7.937, 17.182], [3.085, 2.411, 17.772], [0.736, 5.413, 19.392], [8.07, 7.735, 21.808], [9.582, 9.135, 19.565], [0.61, 5.186, 17.413], [8.069, 5.208, 21.614], [1.428, 2.238, 18.942], [9.98, 5.11, 13.855], [9.338, 4.247, 17.011], [4.572, 7.736, 21.806], [9.817, 1.369, 22.097], [2.696, 6.37, 20.075], [10.058, 1.197, 19.907], [8.123, 7.983, 17.228], [7.879, 5.475, 18.237], [8.069, 10.459, 21.615], [10.205, 0.694, 16.666], [6.319, 5.246, 23.571], [6.389, 6.672, 19.921], [8.383, 0.223, 17.305], [5.61, 10.087, 15.112], [1.068, 10.461, 21.61], [8.207, 0.297, 19.407], [9.823, 8.057, 23.62], [5.787, 5.88, 17.575], [4.573, 9.206, 23.195], [1.067, 2.484, 21.803], [1.036, 9.59, 19.616], [5.011, 4.379, 16.541], [6.798, 1.69, 19.964], [9.729, 6.581, 20.043], [6.321, 6.619, 22.098], [4.57, 2.486, 21.805], [9.819, 6.62, 22.096], [6.32, 10.496, 23.573], [2.821, 10.498, 23.563], [9.384, 3.637, 15.104], [2.818, 2.808, 23.618], [0.175, 2.492, 17.213], [4.972, 2.567, 17.455], [3.147, 8.881, 19.318], [9.82, 2.807, 23.622], [9.783, 3.94, 19.334], [7.318, 7.454, 12.922], [3.921, 4.733, 19.793], [2.142, 3.912, 19.631], [6.299, 4.079, 13.995], [7.777, 8.298, 14.694], [2.252, 3.418, 15.256], [1.276, 8.591, 15.606], [0.758, 6.817, 16.191], [1.061, 0.101, 17.926], [8.419, 5.944, 13.123], [3.923, 7.371, 14.909], [1.398, 9.324, 13.001], [4.431, 10.349, 19.527], [8.866, 0.149, 12.933]]}, "structure_after_r2SCAN": {"cell_angstrom": [10.5, 10.5, 29.0], "elements": "Si Si Si O O O O O Si O O O O O O O O O Si O Si O O O Si O O O O O Si O Si O O Si Si O Si Si Si O O O Si O O O Si O O Si O Si Si O O O O O O O O Si O O O Si Si O Si Si Hf O O Hf Hf O Hf O O O O O O Hf O Hf O Hf Hf O O Hf Hf O O O O Hf O O Hf O O O O Hf Hf Hf O Hf O O O O O Hf O O O O O Hf O Hf Hf O Hf O O O Hf O Hf O O O O O Hf O O O Mg Mg O Rb O Rb O Mg O O Rb O Mg Rb", "tags": "10100011001001011011010010101011010110001111011001101101000110010101100012212221222112122222121212221112112111221111212111212122111122222121112111111111111111", "positions_angstrom": [[4.325, 7.046, 11.314], [5.356, 6.507, 5.994], [5.672, 1.358, 9.216], [4.18, 5.397, 5.834], [1.628, 4.806, 5.762], [1.114, 8.47, 7.928], [4.987, 1.776, 10.614], [7.193, 3.361, 17.595], [8.049, 5.33, 6.206], [6.78, 2.412, 8.659], [2.737, 10.908, 14.889], [6.089, 2.103, 6.142], [2.906, 4.525, 8.058], [4.261, 1.401, 13.093], [0.042, 10.028, 6.13], [0.885, 6.045, 14.458], [5.337, 6.96, 12.485], [6.75, 5.894, 5.401], [2.866, 5.604, 9.313], [7.607, 8.684, 11.212], [1.043, 8.726, 6.336], [5.286, 8.004, 10.042], [2.514, 9.02, 5.777], [9.442, 9.755, 8.462], [0.017, 1.921, 9.539], [4.476, 9.098, 7.681], [5.374, 9.961, 11.773], [7.927, 3.803, 6.715], [9.02, 6.438, 15.711], [8.487, 1.21, 6.912], [0.293, 4.558, 10.592], [9.413, 1.348, 10.411], [0.017, 8.71, 9.086], [4.685, 2.295, 15.411], [3.513, 2.834, 6.121], [4.278, 0.925, 14.699], [7.746, 7.477, 15.64], [0.571, 7.324, 5.676], [4.574, 1.642, 6.494], [4.758, 7.742, 8.514], [4.336, 0.712, 11.673], [0.146, 4.352, 12.137], [6.35, 10.376, 9.396], [2.945, 0.108, 11.078], [0.358, 5.767, 6.115], [0.9, 3.177, 9.883], [0.838, 9.191, 10.405], [5.62, 6.753, 7.577], [9.351, 6.058, 8.641], [1.458, 5.612, 10.09], [9.378, 4.899, 9.782], [4.083, 9.208, 6.1], [3.995, 5.63, 10.542], [1.373, 10.037, 14.594], [9.804, 0.37, 7.334], [9.64, 7.42, 9.42], [4.896, 7.964, 5.375], [0.142, 5.61, 7.736], [4.504, 1.344, 8.098], [6.422, 6.538, 15.616], [0.822, 7.68, 18.114], [0.369, 1.413, 8.038], [4.37, 0.25, 5.676], [2.371, 7.703, 18.622], [9.456, 5.36, 5.38], [3.006, 7.983, 11.49], [3.315, 7.041, 8.681], [2.027, 9.314, 11.513], [6.328, 9.324, 10.636], [8.207, 6.273, 7.527], [3.06, 4.377, 6.434], [7.349, 2.369, 7.123], [6.06, 9.879, 16.933], [9.346, 5.641, 23.445], [5.849, 8.448, 23.5], [7.663, 7.848, 19.105], [0.599, 9.599, 23.069], [9.348, 10.89, 23.446], [7.597, 4.348, 23.074], [6.544, 9.632, 19.05], [0.598, 8.129, 21.679], [0.596, 5.604, 21.487], [2.346, 5.641, 23.441], [5.177, 4.499, 18.897], [3.36, 6.641, 17.893], [2.348, 1.765, 21.971], [0.109, 0.575, 14.76], [7.6, 9.598, 23.074], [5.845, 3.198, 23.501], [5.847, 1.762, 21.976], [0.597, 4.349, 23.069], [7.595, 2.877, 21.687], [2.158, 1.28, 19.823], [2.348, 7.015, 21.971], [7.18, 4.157, 19.484], [4.106, 10.854, 21.488], [4.925, 0.828, 17.772], [2.349, 8.451, 23.496], [4.103, 5.605, 21.489], [4.098, 4.348, 23.071], [5.07, 8.266, 17.115], [2.946, 2.794, 17.589], [0.286, 5.739, 19.258], [7.598, 8.128, 21.685], [9.135, 9.472, 19.44], [0.199, 5.349, 17.306], [7.597, 5.601, 21.491], [1.318, 2.596, 18.552], [9.752, 5.221, 13.806], [8.88, 4.554, 16.926], [4.1, 8.129, 21.683], [9.345, 1.762, 21.974], [2.174, 6.764, 19.958], [9.622, 1.471, 19.784], [7.759, 8.367, 17.044], [7.446, 5.888, 18.074], [7.597, 10.852, 21.491], [9.765, 1.054, 16.509], [5.847, 5.639, 23.448], [5.985, 7.025, 19.809], [7.953, 0.617, 17.201], [5.344, 10.278, 15.031], [0.596, 10.854, 21.487], [7.778, 0.672, 19.312], [9.351, 8.45, 23.497], [5.412, 6.247, 17.42], [4.101, 9.599, 23.072], [0.595, 2.878, 21.68], [0.512, 10.092, 19.543], [4.712, 4.717, 16.36], [6.369, 2.117, 19.802], [9.301, 6.935, 19.916], [5.849, 7.012, 21.975], [4.098, 2.879, 21.681], [9.347, 7.013, 21.972], [5.848, 10.889, 23.45], [2.349, 10.891, 23.439], [8.952, 3.826, 15.03], [2.346, 3.201, 23.495], [-0.23, 2.813, 17.097], [4.947, 2.957, 17.343], [2.556, 9.235, 19.136], [9.348, 3.2, 23.498], [9.187, 4.321, 19.175], [7.269, 7.527, 12.793], [3.481, 5.188, 19.615], [1.719, 4.252, 19.488], [6.129, 4.322, 13.89], [7.798, 8.492, 14.4], [2.19, 3.731, 15.089], [1.236, 8.76, 15.491], [0.469, 7.053, 16.113], [0.614, 0.437, 17.74], [8.304, 5.979, 12.837], [3.677, 7.564, 14.759], [1.43, 9.598, 12.967], [3.877, 10.695, 19.389], [8.656, 0.255, 12.842]]}, "run_times": ["melt and quench of 2 cells with the learned potential PET-MAD, 64 runs (158 atoms): 4,064 to 5,571 s each on 4 vCPUs (AMD EPYC).", "r²SCAN relaxation, 126 runs (158 atoms): 115 to 1,168 s each on 16 vCPUs (AMD EPYC, Intel Xeon).", "HSE06 single point, 4 runs (158 atoms): 514 to 966 s each on 16 vCPUs (AMD EPYC, Intel Xeon)."]}